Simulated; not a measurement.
{"formula": "CdZn3Te4", "space_group": "P-43m", "property": "point defect", "of": {"defect": "Te vacancy"}, "method": {"name": "HSE06 supercell at one k-point, with the atoms held where r²SCAN+rVV10 left them after a search in PBEsol, and corrected for its size", "program": "VASP 6.6.1, with our DFT code for the band gap and the permittivities, and pydefect 0.10.1 for the correction", "known_error": "Seven anion vacancies' levels were 0.5 eV from measured ones on average."}, "notes": ["Charges from +2 to −4 were calculated, in a supercell of 48 atoms whose images lie 10.7 Å apart. There, at one mean-value k-point, away from Γ, VASP relaxed 20 defect structures with PBEsol, and then, with r²SCAN+rVV10, the best at each charge that the defect held. A relaxation stops, often at its first step in the second functional, once it is predicted to gain under 4 meV more in the first or 8 meV in the second, and that gain is counted. One that runs out of steps may have up to 50 meV left. The size correction (after Kumagai and Oba) uses a static permittivity of 10.5.", "Only the nearest neighbours are listed, so longer bonds may be left out.", "The remaining notes are on the crystal's structure and ground state.", "The gap in r²SCAN+rVV10 is typically 20 to 30% too narrow, by our tests.", "With spin–orbit coupling a gap in r²SCAN+rVV10 is usually too narrow, so it needn't be nearer the real one than the gap without."], "values": {"host_band_gap_eV": 2.04, "stable_charges": [2, 0, -2], "transition_levels": [{"charges": "+2/0", "above_valence_band_eV": 0.91, "below_conduction_band_eV": 1.13}, {"charges": "0/-2", "above_valence_band_eV": 1.7, "below_conduction_band_eV": 0.34}]}, "structure": {"cell": {"a": 6.192}, "sites": [["Cd", "1a", 0, 0, 0], ["Zn", "3c", 0, 0.5, 0.5], ["Te", "4e", 0.2598, 0.2598, 0.2598]], "relaxed_in": "r²SCAN+rVV10", "starting_structure": "an ordered model of a disordered alloy, made by putting other elements into a structure from the Materials Project or the Crystallography Open Database and relaxing it with the learned potential PET-OMat"}, "ground_state": {"method": "r²SCAN+rVV10", "program": "our DFT code", "energy_above_hull_meV_per_atom": 11, "magnetic_order": "none"}, "notes_on_the_results": {"notes": ["VASP then ran HSE06 on five of the defect's structures and on the perfect cell, with the atoms held. Those are the states that were stable in r²SCAN or might become so, and the hybrid hasn't tested any other charge. The valence-band top is the perfect cell's highest level, moved by r²SCAN's step from its k-point to the true top, and the gap of 2.0 eV is HSE06's by our DFT code. These values leave out spin–orbit coupling, which narrows the ground state's gap by 0.27 eV.", "As the Fermi level rises through the gap, the defect's charge goes from +2 to 0, then −2. (+2/0) lies 0.91 eV above the valence-band top and 1.13 eV below the conduction-band bottom. It takes more than one electron at once (negative U), and there the charge +1 lies 0.42 eV higher. (0/−2) lies 1.70 eV above the valence-band top and 0.34 eV below the conduction-band bottom. It takes more than one electron at once (negative U), and there the charge −1 lies 0.14 eV higher.", "Counting from the valence-band top, the study from r²SCAN+rVV10's energies, in the same gap, has (+2/0) at 0.73 eV; (0/−2) at 1.53 eV.", "At a charge of +2, its 3 nearest Zn (at first 2.65 Å away) move about 0.65 Å outwards, and its nearest Cd (at first 2.79 Å away) moves about 0.5 Å outwards. At a charge of 0, one Cd atom nearby moves 1.2 Å towards the site, and then has 1 Zn at 2.64 Å and 2 Te at 3.00 Å. At a charge of −2, one Cd atom nearby moves 1.4 Å towards the site, and then has 2 Zn at 2.62 to 3.17 Å and 2 Te at 3.10 Å."]}, "run_times": {"this_property": ["Our DFT code, r²SCAN single point, 2 runs (8 atoms): 6 s (54 k-points) and 10 s (256 k-points) on 4 vCPUs (AMD EPYC).", "Our DFT code, r²SCAN single point with band energies, 3 runs (8 atoms): from 6 s (5×5×5 k-mesh, bands at 4 k-points) to 10 s (54 k-points, bands at 19 k-points) on 4 vCPUs (AMD EPYC), summing to 25 s.", "Our DFT code, HSE06 single point with band energies (8 atoms, 54 k-points, bands at 1 k-point): 18 s on 16 vCPUs (AMD EPYC).", "Our DFT code, r²SCAN DFPT Γ-point phonons, permittivity and Born charges with their ground state (8 atoms, 54 k-points, 6×6×6 k-mesh for the density and further k-points of its own for the field's response): 75 s on 4 vCPUs (AMD EPYC).", "pydefect, finite-size charge corrections, 27 runs: 1 to 4 s each on 4 vCPUs (AMD EPYC), summing to 62 s.", "Its runs, timed or not, include those on the perfect crystal, and the semilocal search for the defect's structures."]}}